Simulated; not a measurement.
{"formula": "RbZnNiCl6", "space_group": "C2", "property": "magnetic ground state among collinear orders", "method": {"name": "r²SCAN+U+rVV10 (U = 2.4 eV on Ni)", "program": "dft", "known_error": "On oxides and halides with a U in our tests, it told rightly whether a magnet has a net moment or is an antiferromagnet in 158 of 184, missed measured ordered moments by 0.3 μB on average, and gave an order to 10 of 11 that really have none. Its competing phases and elements may have used any of our builds. Put on one zero, their energies agreed within 0.13 meV per atom in nine of ten, but about one magnetic run in fifty ended in another state."}, "notes": ["The moments are spins alone, and a site's is that within a sphere whose radius is about 0.4 of its atom's shortest bond.", "A label such as Cl1 counts that element's sites, in the structure's order.", "In our tests on five chlorides and bromides, the gap in r²SCAN with a U was up to 1.5 eV too narrow."], "caution": "Some of these results are doubtful; see the notes after them.", "structure": {"cell": {"a": 6.37, "b": 10.29, "c": 7.334, "beta": 93.06}, "sites": [["Rb", "2a", 0, 0, 0], ["Zn", "2b", 0, 0.3251, 0.5], ["Ni", "2b", 0, 0.6736, 0.5], ["Cl", "4c", 0.1362, 0.5143, 0.6797], ["Cl", "4c", 0.1756, 0.8216, 0.6774], ["Cl", "4c", 0.1963, 0.1881, 0.6991]], "relaxed_in": "r²SCAN+U+rVV10 (U = 2.4 eV on Ni)", "starting_structure": "a calculated one from the Alexandria database"}, "values": {"magnetic_order": "antiferromagnetic", "kind_of_order_is_decided_in_this_method": true, "net_moment_μB_per_formula_unit": 0.0, "site_moments_μB": {"Ni": [1.21, -1.21], "Cl1": [0.06, -0.06], "Cl2": [0.05, -0.05], "Cl3": [0.09, -0.09]}, "list_of_orders": [{"order": "the ground state's order (spins opposed in all of the Ni–Ni pairs at 6.05 Å and all at 7.33 Å)", "energy_meV_per_magnetic_atom": -1.3}, {"order": "spins opposed in all of the Ni–Ni pairs at 6.05 Å and none at 7.33 Å", "energy_meV_per_magnetic_atom": -1.2}, {"order": "spins opposed in half of the Ni–Ni pairs at 6.05 Å and all at 7.33 Å", "energy_meV_per_magnetic_atom": -0.9}, {"order": "spins opposed in half of the Ni–Ni pairs at 6.05 Å and none at 7.33 Å", "energy_meV_per_magnetic_atom": -0.8}, {"order": "parallel spins", "energy_meV_per_magnetic_atom": 0}]}, "ground_state": {"method": "r²SCAN+U+rVV10", "program": "dft", "energy_above_hull_meV_per_atom": 112}, "notes_on_the_results": {"notes": ["By their coarse meshes of k-points, the list's energies can be several meV off.", "Spins are opposed in all of the Ni–Ni pairs at 6.05 Å and in none at 6.37 Å. With its spins parallel, the net moment is 1.00 μB per formula unit, which counts the spin outside the spheres too.", "This is the lowest state found from seven collinear starts. The list's distances and energies, per Ni, are from rougher runs with fewer k-points, on the structure relaxed from parallel spins. With the full k-points, and relaxed only where that promised a gain, this state lies 1.2 meV per Ni below parallel spins. Relaxing this order promised next to no gain, so its structure is the one to which the parallel start relaxed. The list leaves out further states, from +0.2 up.", "The electrons with a U may settle in several states, and this is the lowest that a search found in this cell."]}}